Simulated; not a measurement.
{"formula": "Ag3BiCd2O6", "space_group": "C2/m", "property": "point defect", "of": {"defect": "interstitial H"}, "method": {"name": "HSE06 supercell at one k-point, with the atoms held where r²SCAN left them after a search in PBEsol, and corrected for its size", "program": "VASP 6.6.1, with our DFT code for the band gap and the permittivities, and pydefect 0.10.1 for the correction", "known_error": "Hydrogen's levels were 0.09 eV from measured ones on average in eight semiconductors; those tests had no host whose gap r²SCAN closes."}, "notes": ["Charges from +1 to −1 were calculated, in a supercell of 48 atoms whose images lie 9.5 Å apart. There, at one mean-value k-point, away from Γ, VASP relaxed 13 defect structures with PBEsol, and then, with r²SCAN, the best at each charge that the defect held. A relaxation stops, often at its first step in the second functional, once it is predicted to gain under 4 meV more in the first or 8 meV in the second, and that gain is counted. One that runs out of steps may have up to 50 meV left. The size correction (after Kumagai and Oba) uses a static permittivity of 7.0 to 9.0 by axis, from our DFT code's perturbation theory with r²SCAN. That functional gives this crystal next to no gap, so the permittivity is a rough one, from a coarse k-mesh that avoids the points of high symmetry, and with the response to a field in HSE06.", "Only its likeliest places were calculated, so a lower one may have been missed. Only the nearest neighbours are listed, so longer bonds may be left out.", "The values leave out spin–orbit coupling.", "The remaining notes are on the crystal's structure and ground state.", "r²SCAN puts Cu's and Ag's filled d levels too high, so such a compound's gap is typically 0.8 to 1.5 eV too narrow, and can close."], "caution": "Some of these results are doubtful; see the notes after them.", "values": {"host_band_gap_eV": 0.75, "stable_charges": [1, 0], "further_charges_may_be_stable": true, "transition_levels": [{"charges": "+1/0", "above_valence_band_eV": null, "below_conduction_band_eV": null}]}, "structure": {"cell": {"a": 5.834, "b": 10.142, "c": 6.689, "beta": 107.87}, "sites": [["Ag", "2a", 0, 0, 0], ["Ag", "4g", 0, 0.3494, 0], ["Bi", "2d", 0, 0.5, 0.5], ["Cd", "4h", 0, 0.1669, 0.5], ["O", "4i", 0.1289, 0, 0.3252], ["O", "8j", 0.0926, 0.3454, 0.325]], "relaxed_in": "r²SCAN", "starting_structure": "a guess, made by putting other elements into another crystal's structure, and relaxing or resizing it with learned potentials"}, "ground_state": {"method": "r²SCAN", "program": "our DFT code", "energy_above_hull_meV_per_atom": 0, "magnetic_order": "none"}, "notes_on_the_results": {"notes": ["VASP then ran HSE06 on two of the defect's structures and on the perfect cell, with the atoms held. Those are the states that were stable in r²SCAN or might become so, and the hybrid hasn't tested any other charge. The valence-band top is the perfect cell's highest level, moved by r²SCAN's step from its k-point to the true top, and the gap of 0.8 eV is HSE06's by our DFT code.", "As the Fermi level rises through the gap, the defect's charge goes from +1 to 0. (+1/0) isn't settled: at a charge of 0, not every starting structure settled in the search for a distortion that traps its electron. It isn't known whether the defect can turn negative.", "Counting from the valence-band top, the study from r²SCAN's energies, in the same gap, has (+1/0) not settled.", "At a charge of +1, it has 1 O at 0.98 Å, and one Ag atom has moved 0.9 Å away from it.", "In HSE06 some of the charge is in a band at a charge of 0, so that state is left out.", "These further numbers aren't settled. A state at a charge of 0 isn't counted, since some of the charge is in a band. If it is counted, then by HSE06's own states, at +1 and 0, (+1/0) lies 0.17 eV inside the conduction band. The energy of so spread an electron depends on the cell. At its one k-point, the perfect crystal's lowest empty level lies 0.60 eV above the conduction-band bottom, and the electron gains up to 0.17 eV by exchange with itself.", "In r²SCAN the crystal's bands meet or nearly do, so its step to the valence-band top is rough."]}, "run_times": {"this_property": ["Our DFT code, r²SCAN single point (12 atoms, 48 k-points): 8 s on 4 vCPUs (AMD EPYC).", "Our DFT code, HSE06 single point with band energies, 2 runs (12 atoms, 100 k-points, bands at 5 k-points): 2.2 to 2.4 min each on 16 vCPUs (AMD EPYC).", "Our DFT code, HSE06 single point (12 atoms, 100 k-points): 90 s on 16 vCPUs (AMD EPYC).", "Our DFT code, r²SCAN single point with band energies (12 atoms, 100 k-points, bands at 4 k-points): 13 s on 4 vCPUs (AMD EPYC).", "Our DFT code, r²SCAN DFPT permittivity and Born charges with their ground state (12 atoms, 45 k-points): 2.7 min on 16 vCPUs (AMD EPYC).", "Our DFT code, HSE06 DFPT permittivity and Born charges with their ground state (12 atoms, 45 k-points): 27 min on 16 vCPUs (AMD EPYC).", "Our DFT code, r²SCAN DFPT Γ-point phonons with their ground state (12 atoms, 45 k-points): 15 min on 16 vCPUs (AMD EPYC).", "pydefect, finite-size charge corrections, 15 runs: 2 to 3 s each on 4 vCPUs (AMD EPYC), summing to 35 s.", "Its runs, timed or not, include those on the perfect crystal, and the semilocal search for the defect's structures."]}}